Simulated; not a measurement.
{"series": "Core levels after adsorption of aromatic rings on amorphous SiO₂ with 4.1 Si–CH₃ per nm²", "what_changes": "the ring", "about": "These values are gathered from the members' own records, and the series may have further members that aren't given here. A pair of members is compared in the methods that have both. The methods disagree on it if two put it in opposite orders, each by more than any stated margin, and it's otherwise too close to tell if one is within that margin. Signs are counted likewise. A percentage is null where the mean size is within the margin. Agreement between methods doesn't show that they're right.", "quantities": [{"quantity": "N 1s binding energy from the clean face's vacuum level, in eV", "methods_and_checks": ["Plane-wave PAW DFT in VASP 6.6.1, as the difference of total energies with and without a core hole, corrected on a surface for the hole's periodic images. Each functional takes the same structure, which r²SCAN+rVV10 in our DFT code relaxed, mostly from a learned potential's proposal. Each element's binding energies are tied to one measured line, so the functionals' agreement on their size shows little, and it's their changes between members that test them. The runs have a frozen core, and on our test molecules r²SCAN's 2p shifts of Al, Si, P and S were on average 6 to 7% larger than all-electron PySCF's, by up to 0.6 eV, and some metals' were off by as large a share or more. A small shift whose initial- and final-state parts nearly cancel can be off by a larger one. A member with unlike atoms of an element gives the sort that its note names. Unless the quantity names an element, that atom can be of another element from one member to the next, as the one that binds comes first. Outside metals each face has its own zero, its vacuum level, so a change of binding energy between faces includes that of their potentials, and spectra wouldn't show it as it stands. Members can differ in their site and coverage, and their own records have the known errors."], "members": [{"member": "imidazole", "note": "1s of N in imidazole (which has no bond to the surface), bonded to H and 2 C; its sort is unchecked against measurements", "r²SCAN": 405.11, "HSE06": 405.12, "PBEsol": 405.1}, {"member": "triazole", "note": "1s of N in triazole (which has no bond to the surface), bonded to H, C and N; its sort is unchecked against measurements", "r²SCAN": 405.75, "HSE06": 405.77, "PBEsol": 405.71}, {"member": "benzotriazole", "note": "1s of N in benzotriazole (which has no bond to the surface), bonded to H, N and C; its sort is unchecked against measurements", "r²SCAN": 405.46, "HSE06": 405.47, "PBEsol": 405.44}], "agreement": {"margin": 0.1, "all methods": {"on_each_member's_sign": {"agree": 3, "disagree": 0}, "on_each_pair's_order": {"agree": 3, "disagree": 0}}, "HSE06 against r²SCAN": {"on_each_member's_sign": {"agree": 3, "disagree": 0}, "on_each_pair's_order": {"agree": 3, "disagree": 0}, "mean_difference": 0.0133, "mean_absolute_difference_as_percent_of_the_mean_size": 0.0, "mean_absolute_difference_in_changes_between_members_as_percent_of_their_mean_size": 1.6}, "PBEsol against r²SCAN": {"on_each_member's_sign": {"agree": 3, "disagree": 0}, "on_each_pair's_order": {"agree": 3, "disagree": 0}, "mean_difference": -0.0233, "mean_absolute_difference_as_percent_of_the_mean_size": 0.0, "mean_absolute_difference_in_changes_between_members_as_percent_of_their_mean_size": 4.7}}}, {"quantity": "shift of the named atom's line from the free molecule's, in eV", "methods_and_checks": ["Plane-wave PAW DFT in VASP 6.6.1, as the difference of total energies with and without a core hole, corrected on a surface for the hole's periodic images. Each functional takes the same structure, which r²SCAN+rVV10 in our DFT code relaxed, mostly from a learned potential's proposal. Each element's binding energies are tied to one measured line, so the functionals' agreement on their size shows little, and it's their changes between members that test them. The runs have a frozen core, and on our test molecules r²SCAN's 2p shifts of Al, Si, P and S were on average 6 to 7% larger than all-electron PySCF's, by up to 0.6 eV, and some metals' were off by as large a share or more. A small shift whose initial- and final-state parts nearly cancel can be off by a larger one. A member with unlike atoms of an element gives the sort that its note names. Unless the quantity names an element, that atom can be of another element from one member to the next, as the one that binds comes first. Outside metals each face has its own zero, its vacuum level, so a change of binding energy between faces includes that of their potentials, and spectra wouldn't show it as it stands. Members can differ in their site and coverage, and their own records have the known errors."], "members": [{"member": "imidazole", "note": "1s of N in imidazole (which has no bond to the surface), bonded to H and 2 C; counted from free imidazole's N bonded to H and 2 C; its sort is unchecked against measurements", "r²SCAN": -1.63, "HSE06": -1.64, "PBEsol": -1.7}, {"member": "triazole", "note": "1s of N in triazole (which has no bond to the surface), bonded to H, C and N; counted from free triazole's N bonded to H, C and N; its sort is unchecked against measurements", "r²SCAN": -1.89, "HSE06": -1.91, "PBEsol": -1.99}, {"member": "benzotriazole", "note": "1s of N in benzotriazole (which has no bond to the surface), bonded to H, N and C; counted from free benzotriazole's N bonded to H, C and N; its sort is unchecked against measurements", "r²SCAN": -1.47, "HSE06": -1.51, "PBEsol": -1.54}], "agreement": {"margin": 0.1, "all methods": {"on_each_member's_sign": {"agree": 3, "disagree": 0}, "on_each_pair's_order": {"agree": 3, "disagree": 0}}, "HSE06 against r²SCAN": {"on_each_member's_sign": {"agree": 3, "disagree": 0}, "on_each_pair's_order": {"agree": 3, "disagree": 0}, "mean_difference": -0.0233, "mean_absolute_difference_as_percent_of_the_mean_size": 1.4, "mean_absolute_difference_in_changes_between_members_as_percent_of_their_mean_size": 7.1}, "PBEsol against r²SCAN": {"on_each_member's_sign": {"agree": 3, "disagree": 0}, "on_each_pair's_order": {"agree": 3, "disagree": 0}, "mean_difference": -0.08, "mean_absolute_difference_as_percent_of_the_mean_size": 4.8, "mean_absolute_difference_in_changes_between_members_as_percent_of_their_mean_size": 7.1}}}, {"quantity": "C 1s binding energy from the clean face's vacuum level, in eV", "methods_and_checks": ["Plane-wave PAW DFT in VASP 6.6.1, as the difference of total energies with and without a core hole, corrected on a surface for the hole's periodic images. Each functional takes the same structure, which r²SCAN+rVV10 in our DFT code relaxed, mostly from a learned potential's proposal. Each element's binding energies are tied to one measured line, so the functionals' agreement on their size shows little, and it's their changes between members that test them. The runs have a frozen core, and on our test molecules r²SCAN's 2p shifts of Al, Si, P and S were on average 6 to 7% larger than all-electron PySCF's, by up to 0.6 eV, and some metals' were off by as large a share or more. A small shift whose initial- and final-state parts nearly cancel can be off by a larger one. A member with unlike atoms of an element gives the sort that its note names. Unless the quantity names an element, that atom can be of another element from one member to the next, as the one that binds comes first. Outside metals each face has its own zero, its vacuum level, so a change of binding energy between faces includes that of their potentials, and spectra wouldn't show it as it stands. Members can differ in their site and coverage, and their own records have the known errors."], "members": [{"member": "imidazole", "note": "1s of C in imidazole (which has no bond to the surface), bonded to H and 2 N; its sort is unchecked against measurements", "r²SCAN": 290.53, "HSE06": 290.59, "PBEsol": 290.5}, {"member": "triazole", "note": "1s of C in triazole (which has no bond to the surface), bonded to H and 2 N; the mean of 1 at 290.49 and 1 at 291.04 in r²SCAN; its sort is unchecked against measurements", "r²SCAN": 290.76, "HSE06": 290.83, "PBEsol": 290.7}, {"member": "benzotriazole", "note": "1s of C in benzotriazole (which has no bond to the surface), bonded to N and 2 C; the mean of 1 at 289.97 and 1 at 290.48 in r²SCAN; its sort is unchecked against measurements", "r²SCAN": 290.22, "HSE06": 290.28, "PBEsol": 290.26}], "agreement": {"margin": 0.1, "all methods": {"on_each_member's_sign": {"agree": 3, "disagree": 0}, "on_each_pair's_order": {"agree": 3, "disagree": 0}}, "HSE06 against r²SCAN": {"on_each_member's_sign": {"agree": 3, "disagree": 0}, "on_each_pair's_order": {"agree": 3, "disagree": 0}, "mean_difference": 0.0633, "mean_absolute_difference_as_percent_of_the_mean_size": 0.0, "mean_absolute_difference_in_changes_between_members_as_percent_of_their_mean_size": 1.9}, "PBEsol against r²SCAN": {"on_each_member's_sign": {"agree": 3, "disagree": 0}, "on_each_pair's_order": {"agree": 3, "disagree": 0}, "mean_difference": -0.0167, "mean_absolute_difference_as_percent_of_the_mean_size": 0.0, "mean_absolute_difference_in_changes_between_members_as_percent_of_their_mean_size": 18.5}}}]}